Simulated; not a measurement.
{"molecule": "MoCpBr2", "what": "How dibromo(cyclopentadienyl)molybdenum ionises, takes up an electron and breaks into ions, in the gas", "formula": "C5H5Br2Mo", "ligands": {"Cp": "cyclopentadienyl"}, "about": "Each species is calculated as one molecule in vacuum, in its lowest form found. Molecules are chosen to fill series, and some have never been made.", "series": ["The ions of MCpBr2, in the gas", "The ions of MoBr2X, in the gas", "The ions of MoCpX2, in the gas", "The ions of MoCpₙBr2, in the gas", "The ions of MoCp₃₋ₙBrₙ, in the gas", "The ions of MoCpBrₙ, in the gas", "Ions by the loss of Cp from MCpBr2, in the gas", "Ions by the loss of X from MoBr2X, in the gas", "Ions by the loss of Cp from MoCpX2, in the gas", "Ions by the loss of Cp from MoCpBrₙ, in the gas", "Ions by the loss of Br from MCpBr2, in the gas", "Ions by the loss of Br from MoBr2X, in the gas", "Ions by the loss of X from MoCpX2, in the gas", "Ions by the loss of Br from MoCpₙBr2, in the gas", "Ions by the loss of Br from MoCp₃₋ₙBrₙ, in the gas"], "method": {"program": "PySCF 2.15.1, with density fitting. Our own code converges most of its orbitals, by direct minimisation, moves the atoms, and does some of its sums in a faster order.", "structures": "Relaxed in ωB97X-D3(BJ) and def2-TZVP (def2-SVP on C and H past 12 atoms), with core potentials beyond Kr, and with diffuse s and p functions for an anion. Differences of its forces gave the harmonic vibrations. Hirshfeld's charges and spins rest on spherical, spin-restricted Hartree–Fock atoms in their ground configurations, with fractional fillings.", "search": "A neutral's shapes, conformers and spins were searched with the learned potential OrbMol-v2, and then with DFT. Each ion was relaxed in its likely spins, first in def2-SVP, from the neutral's structure, from forms that the potential proposed and, with up to 8 atoms, from stretched and bent ones. It's the lowest form that any start reached, even if its bonds changed. Other isomers weren't searched for, and may lie lower.", "energies": "Differences of single points on those structures, with all electrons and scalar relativity (X2C), in x2c-TZVPPall with diffuse s, p and d functions (on H, x2c-TZVPall with a diffuse s). Each electronic state is the lowest found in ωB97X-D3(BJ), and the other methods start from it. Open shells are unrestricted, and so is a singlet where that was found to lower it. The main method is ωB97M-V, whose VV10 term is added after convergence, and B2GP-PLYP is a double hybrid. Each species has the spin that is lowest in ωB97M-V, unless all three other functionals put another lower. PBE0, and r²SCAN more so, tend to spread a hole or an extra electron too widely, which makes such ions too stable. An anion counts only if it holds its electron, in ωB97M-V and at its own structure, since the energy of one that doesn't depends on the basis.", "CCSD(T)": "On BHandHLYP's determinant of the same state, in x2c-QZVPPall with diffuse s to f functions (on H, x2c-TZVPPall with diffuse s and p). The empty orbitals are cut to the natural ones with fillings over about 10⁻⁴, and MP2 adds the rest. The valence is correlated, with the outer core of groups 1 to 12 and the filled d shell of groups 13 and 14. It isn't extrapolated to a complete basis.", "shared_terms": "Every method's value includes the same spin–orbit shift, from two-component X2C with Boettger's screening, in a split-valence basis, with 30% exact and 70% non-collinear Slater exchange, whose spin part is scaled where a transition metal's spin would otherwise change. In tests that scaling itself lowered a state by up to 0.14 eV (2% of an ionisation energy), and which states had it isn't recorded. The shift can also miss much of a degenerate level's lowering, which matters most in small radicals of heavy metals. Adiabatic values and thresholds are for 0 K, with the same unscaled zero-point energies. Vertical ones have none. An affinity is positive where the anion lies below the neutral.", "neutrals_whose_search_was_refined_in_PBE0-D3(BJ)_in_dft": ["MoBr2", "Cp"]}, "checks_against_measurements": ["On 24 measured vertical ionisation energies of transition metals' compounds (d⁰ and d¹⁰ halides and oxides, metallocenes and two carbonyls), ωB97M-V is off by a mean of 0.22 eV (2.3%), which passes the limit of 5% that was set beforehand, as do its trends. It had no case like this one, so this counts as unchecked.", "On 23 measured adiabatic ionisation energies of transition metals' compounds (small oxides, carbonyls, Cp compounds and three monofluorides), ωB97M-V is off by a mean of 0.22 eV (2.9%), which passes the limit of 5% that was set beforehand, as do its trends. It had no case like this one, so this counts as unchecked.", "On 36 measured adiabatic electron affinities of transition metals' compounds (mostly oxides and carbonyls, with only two halides), ωB97M-V is off by a mean of 0.20 eV (9.8%), which passes the limit of 12% that was set beforehand, as do its trends. It had no case like this one, so this counts as unchecked.", "On 14 measured vertical detachment energies (two thirds of them of metal halides' closed-shell anions), ωB97M-V is off by a mean of 0.13 eV (2.7%), but that is too few to judge. It gave no value for 1 more. Its mean signed error is -2.0%, and its largest is 0.22 eV. Its differences between related molecules are 17% off, and 5 of the 5 that are clearly not zero have the right sign. The other methods' mean errors are PBE0-D3(BJ) 11.1% on 14, r²SCAN-D4 15.0% on 14, B2GP-PLYP-D3(BJ) 5.4% on 14, CCSD(T) 1.2% on 14.", "On 16 measured thresholds of dissociative ionisation (of halomethanes, three hydrides and three carbonyls), ωB97M-V is off by a mean of 0.25 eV (2.1%), which passes the limit of 3% that was set beforehand, as do its trends. It had no case like this one, so this counts as unchecked.", "Vertical affinities and the other thresholds have no check of their own."], "check_of_the_search": "120 of these molecules, of up to 25 atoms, were drawn at random and calculated again from other starts, with twice the search. Of 63 main-group ones, 59 kept their ionisation energies and adiabatic affinity within 0.05 eV (about 0.5% of an ionisation energy), and in 1 a value changed by over 0.2 eV or only one search found the ion. Of 57 with a transition metal, 54 kept their ionisation energies and adiabatic affinity within 0.05 eV (about 0.5% of an ionisation energy), and in none a value changed by over 0.2 eV or only one search found the ion.", "check_in_a_second_code": "Psi4 1.11 repeated ωB97M-V's single points for 56 small molecules drawn at random, from its own first guess and with no search for the electronic state. Of 99 adiabatic ionisation energies and affinities, 88 agree within 0.02 eV (about 0.2% of an ionisation energy, or 1% of an affinity), and 9 differ by over 0.1 eV. In 8 of those Psi4's total energies are the higher, as they would be if it stopped in a higher state. The median difference is 0.3 meV. ", "doubts": ["Some of these results are doubtful; see the notes after them."], "ionisation": {"vertical_ionisation_energy": {"eV": {"ωB97M-V": 7.6, "PBE0-D3(BJ)": 7.42, "r²SCAN-D4": 7.25, "B2GP-PLYP-D3(BJ)": 7.28, "CCSD(T)": 7.44}, "agreement": "They agree on its sign, and span 0.35 eV (5% of ωB97M-V's).", "of_which_eV": {"spin–orbit": -0.01}}, "adiabatic_ionisation_energy": {"eV": {"ωB97M-V": 7.34, "PBE0-D3(BJ)": 7.17, "r²SCAN-D4": 7.05, "B2GP-PLYP-D3(BJ)": 7.03, "CCSD(T)": 7.21}, "agreement": "They agree on its sign, and span 0.31 eV (4% of ωB97M-V's).", "of_which_eV": {"zero-point": 0.03, "spin–orbit": -0.01}}, "the_ion's_relaxation_from_the_neutral's_structure_in_ωB97M-V_eV": -0.3, "the_orbital_that_is_emptied_in_ωB97M-V": {"percent_on": {"Mo 4d": 60, "Br 4p": 32, "C 2p": 4}, "rms_radius_Å": 1.8, "without_that_electron_it_is_a": "triplet"}}, "attachment": {"vertical_electron_affinity": {"eV": {"ωB97M-V": 1.73, "PBE0-D3(BJ)": 1.53, "r²SCAN-D4": 1.5, "B2GP-PLYP-D3(BJ)": 1.66, "CCSD(T)": 1.72}, "agreement": "They agree on its sign, and span 0.23 eV (13% of ωB97M-V's).", "of_which_eV": {"spin–orbit": 0.0}}, "adiabatic_electron_affinity": {"eV": {"ωB97M-V": 1.91, "PBE0-D3(BJ)": 1.74, "r²SCAN-D4": 1.72, "B2GP-PLYP-D3(BJ)": 1.87, "CCSD(T)": 1.94}, "agreement": "They agree on its sign, and span 0.22 eV (12% of ωB97M-V's).", "of_which_eV": {"zero-point": 0.06, "spin–orbit": 0.0}}, "anion's_vertical_detachment_energy": {"eV": {"ωB97M-V": 2.06, "PBE0-D3(BJ)": 1.88, "r²SCAN-D4": 1.86, "B2GP-PLYP-D3(BJ)": 2.03, "CCSD(T)": 2.07}, "agreement": "They agree on its sign, and span 0.21 eV (10% of ωB97M-V's).", "of_which_eV": {"spin–orbit": 0.0}}, "the_ion's_relaxation_from_the_neutral's_structure_in_ωB97M-V_eV": -0.13, "the_extra_electron's_orbital_in_the_relaxed_anion_in_ωB97M-V": {"percent_on": {"Mo 4d": 77, "C 2p": 12, "Mo 5s": 8}, "rms_radius_Å": 1.6, "without_that_electron_it_is_a": "quartet"}}, "breaking": {"a_threshold_is": "The least energy that an electron has to bring, for two parts at rest in their lowest forms. An ion can appear later than that, since no barrier or rate of breaking is calculated, and attachment happens only at the molecule's resonances, which aren't calculated either. A negative threshold means that the step gives out energy. To break a bond into neutrals or an ion pair, an electron usually has to excite the molecule first, which can take several eV more than the energy given. Only the breaks that are listed were calculated, and another, such as one within a ligand or the loss of H2 or HX, may need less.", "breaks": [{"parts": [{"species": "MoBr2", "name": "molybdenum dibromide", "spins": {"MoBr2": "quintet", "MoBr2⁺": "quartet", "MoBr2⁻": "sextet"}, "in_ωB97M-V_eV": {"adiabatic ionisation energy": 8.54, "adiabatic electron affinity": 2.59}}, {"species": "Cp", "name": "cyclopentadienyl radical", "spins": {"Cp": "doublet", "Cp⁺": "triplet", "Cp⁻": "singlet"}, "in_ωB97M-V_eV": {"adiabatic ionisation energy": 8.32, "adiabatic electron affinity": 1.78}}], "thresholds": [{"bond dissociation energy at 0 K": "MoCpBr2 → MoBr2 + Cp", "eV": {"ωB97M-V": 3.85, "PBE0-D3(BJ)": 3.8, "r²SCAN-D4": 3.71, "B2GP-PLYP-D3(BJ)": 4.02, "CCSD(T)": 4.03}, "agreement": "They agree on its sign, and span 0.32 eV (8% of ωB97M-V's).", "of_which_eV": {"zero-point": -0.19, "spin–orbit": 0.0}}, {"dissociative ionisation": "e⁻ + MoCpBr2 → MoBr2⁺ + Cp + 2 e⁻", "eV": {"ωB97M-V": 12.39, "PBE0-D3(BJ)": 12.22, "r²SCAN-D4": 12.01, "B2GP-PLYP-D3(BJ)": 12.34, "CCSD(T)": 12.45}, "agreement": "They agree on its sign, and span 0.44 eV (4% of ωB97M-V's).", "of_which_eV": {"zero-point": -0.18, "spin–orbit": -0.02}, "dissociation_energy_of_MoCpBr2⁺_into_these_in_ωB97M-V_eV": 5.05}, {"dissociative ionisation": "e⁻ + MoCpBr2 → MoBr2 + Cp⁺ + 2 e⁻", "eV": {"ωB97M-V": 12.16, "PBE0-D3(BJ)": 12.04, "r²SCAN-D4": 11.9, "B2GP-PLYP-D3(BJ)": 12.21, "CCSD(T)": 12.42}, "agreement": "They agree on its sign, and span 0.52 eV (4% of ωB97M-V's).", "of_which_eV": {"zero-point": -0.11, "spin–orbit": 0.0}, "dissociation_energy_of_MoCpBr2⁺_into_these_in_ωB97M-V_eV": 4.83}, {"dissociative attachment": "e⁻ + MoCpBr2 → MoBr2⁻ + Cp", "eV": {"ωB97M-V": 1.26, "PBE0-D3(BJ)": 1.21, "r²SCAN-D4": 1.17, "B2GP-PLYP-D3(BJ)": 1.46, "CCSD(T)": 1.34}, "agreement": "They agree on its sign, and span 0.29 eV (23% of ωB97M-V's).", "of_which_eV": {"zero-point": -0.2, "spin–orbit": 0.01}, "dissociation_energy_of_MoCpBr2⁻_into_these_in_ωB97M-V_eV": 3.16}, {"dissociative attachment": "e⁻ + MoCpBr2 → MoBr2 + Cp⁻", "eV": {"ωB97M-V": 2.06, "PBE0-D3(BJ)": 2.06, "r²SCAN-D4": 2.02, "B2GP-PLYP-D3(BJ)": 2.19, "CCSD(T)": 2.21}, "agreement": "They agree on its sign, and span 0.19 eV (9% of ωB97M-V's).", "of_which_eV": {"zero-point": -0.19, "spin–orbit": 0.0}, "dissociation_energy_of_MoCpBr2⁻_into_these_in_ωB97M-V_eV": 3.97}, {"ion pair": "e⁻ + MoCpBr2 → MoBr2⁻ + Cp⁺ + e⁻", "eV": {"ωB97M-V": 9.57, "PBE0-D3(BJ)": 9.45, "r²SCAN-D4": 9.37, "B2GP-PLYP-D3(BJ)": 9.64, "CCSD(T)": 9.74}, "agreement": "They agree on its sign, and span 0.37 eV (4% of ωB97M-V's).", "of_which_eV": {"zero-point": -0.12, "spin–orbit": 0.01}}]}, {"parts": [{"species": "MoCpBr", "name": "bromo(cyclopentadienyl)molybdenum", "spins": {"MoCpBr": "triplet", "MoCpBr⁺": "quartet", "MoCpBr⁻": "doublet"}, "in_ωB97M-V_eV": {"adiabatic ionisation energy": 6.6, "adiabatic electron affinity": 1.0}}, {"species": "Br", "name": "bromine atom", "spins": {"Br": "doublet", "Br⁺": "triplet", "Br⁻": "singlet"}, "in_ωB97M-V_eV": {"adiabatic ionisation energy": 11.71, "adiabatic electron affinity": 3.23}}], "thresholds": [{"bond dissociation energy at 0 K": "MoCpBr2 → MoCpBr + Br", "eV": {"ωB97M-V": 3.29, "PBE0-D3(BJ)": 3.4, "r²SCAN-D4": 3.52, "B2GP-PLYP-D3(BJ)": 3.3, "CCSD(T)": 3.31}, "agreement": "They agree on its sign, and span 0.23 eV (7% of ωB97M-V's).", "of_which_eV": {"zero-point": -0.07, "spin–orbit": -0.15}}, {"dissociative ionisation": "e⁻ + MoCpBr2 → MoCpBr⁺ + Br + 2 e⁻", "eV": {"ωB97M-V": 9.89, "PBE0-D3(BJ)": 9.85, "r²SCAN-D4": 9.94, "B2GP-PLYP-D3(BJ)": 9.84, "CCSD(T)": 9.89}, "agreement": "They agree on its sign, and span 0.10 eV (1% of ωB97M-V's).", "of_which_eV": {"zero-point": -0.02, "spin–orbit": -0.15}, "dissociation_energy_of_MoCpBr2⁺_into_these_in_ωB97M-V_eV": 2.55}, {"dissociative ionisation": "e⁻ + MoCpBr2 → MoCpBr + Br⁺ + 2 e⁻", "eV": {"ωB97M-V": 15.0, "PBE0-D3(BJ)": 15.15, "r²SCAN-D4": 15.33, "B2GP-PLYP-D3(BJ)": 14.97, "CCSD(T)": 14.99}, "agreement": "They agree on its sign, and span 0.36 eV (2% of ωB97M-V's).", "of_which_eV": {"zero-point": -0.07, "spin–orbit": -0.2}, "dissociation_energy_of_MoCpBr2⁺_into_these_in_ωB97M-V_eV": 7.66}, {"dissociative attachment": "e⁻ + MoCpBr2 → MoCpBr⁻ + Br", "eV": {"ωB97M-V": 2.28, "PBE0-D3(BJ)": 2.59, "r²SCAN-D4": 2.71, "B2GP-PLYP-D3(BJ)": 2.24, "CCSD(T)": 2.22}, "agreement": "They agree on its sign, and span 0.49 eV (21% of ωB97M-V's).", "of_which_eV": {"zero-point": -0.11, "spin–orbit": -0.15}, "dissociation_energy_of_MoCpBr2⁻_into_these_in_ωB97M-V_eV": 4.19}, {"dissociative attachment": "e⁻ + MoCpBr2 → MoCpBr + Br⁻", "eV": {"ωB97M-V": 0.06, "PBE0-D3(BJ)": 0.14, "r²SCAN-D4": 0.19, "B2GP-PLYP-D3(BJ)": 0.07, "CCSD(T)": 0.05}, "agreement": "They leave its sign open, as one is within 0.05 eV of zero, and span 0.14 eV (233% of ωB97M-V's).", "of_which_eV": {"zero-point": -0.07, "spin–orbit": 0.01}, "dissociation_energy_of_MoCpBr2⁻_into_these_in_ωB97M-V_eV": 1.96}, {"ion pair": "e⁻ + MoCpBr2 → MoCpBr⁺ + Br⁻ + e⁻", "eV": {"ωB97M-V": 6.66, "PBE0-D3(BJ)": 6.59, "r²SCAN-D4": 6.62, "B2GP-PLYP-D3(BJ)": 6.6, "CCSD(T)": 6.63}, "agreement": "They agree on its sign, and span 0.07 eV (1% of ωB97M-V's).", "of_which_eV": {"zero-point": -0.02, "spin–orbit": 0.01}}]}], "notes": ["In ωB97M-V the lowest dissociative ionisation here is e⁻ + MoCpBr2 → MoCpBr⁺ + Br + 2 e⁻, at 9.89 eV. It's the lowest in the other methods too.", "In ωB97M-V the lowest dissociative attachment here is e⁻ + MoCpBr2 → MoCpBr + Br⁻, at 0.06 eV. It's the lowest in the other methods too."]}, "structures": [{"species": "MoCpBr2", "spin": "quartet", "⟨S²⟩_in_ωB97M-V": 3.77, "spins_relaxed": ["doublet", "quartet"], "electronic_energies_of_other_low_spins_over_this_one_eV": {"doublet": {"ωB97M-V": 0.28, "PBE0-D3(BJ)": 0.32, "r²SCAN-D4": 0.26, "B2GP-PLYP-D3(BJ)": 0.28, "note": "This is a mixture of spins (⟨S²⟩ is 1.14 in ωB97M-V), so the pure doublet's gap may differ much."}}, "starts_relaxed": {"by the learned potential": 50, "by DFT": 2}, "in_ωB97X-D3(BJ)": {"parts": [{"part": "Mo", "count": 1, "Hirshfeld_charge_e": 0.47, "Hirshfeld_spin": 2.46}, {"part": "Cp", "count": 1, "distances_Å": {"Mo–C": [2.286, 2.288, 2.302, 2.309, 2.317]}, "Hirshfeld_charge_e": 0.11, "Hirshfeld_spin": 0.21}, {"part": "Br", "count": 2, "distances_Å": {"Mo–Br": 2.451}, "Hirshfeld_charge_e": -0.29, "Hirshfeld_spin": 0.17}], "angles_degrees": {"Br–Mo–Br": [100], "Br–Mo–Cp": [130]}, "zero_point_energy_eV": 2.37, "atoms_Å": "Mo 0.000 0.000 0.000; C -0.285 -1.566 -1.672; C 0.944 -0.867 -1.892; C 0.645 0.497 -2.170; C -0.762 0.655 -2.056; C -1.339 -0.625 -1.765; H -0.388 -2.623 -1.426; H 1.942 -1.308 -1.862; H 1.368 1.288 -2.361; H -1.310 1.590 -2.171; H -2.398 -0.831 -1.610; Br 1.223 1.781 1.157; Br -0.983 -1.166 1.918"}}, {"species": "MoCpBr2⁺", "spin": "triplet", "⟨S²⟩_in_ωB97M-V": 2.02, "spins_relaxed": ["singlet", "triplet", "quintet"], "electronic_energies_of_other_low_spins_over_this_one_eV": {"singlet": {"ωB97M-V": 0.27, "PBE0-D3(BJ)": 0.29, "r²SCAN-D4": 0.25, "B2GP-PLYP-D3(BJ)": 0.18, "note": "This is a mixture of spins (⟨S²⟩ is 0.83 in ωB97M-V), so the pure singlet's gap may differ much. It's probably about twice as large."}}, "starts_relaxed": {"by the learned potential": 48, "by DFT": 5}, "in_ωB97X-D3(BJ)": {"parts": [{"part": "Mo", "count": 1, "Hirshfeld_charge_e": 0.64, "Hirshfeld_spin": 1.7}, {"part": "Cp", "count": 1, "distances_Å": {"Mo–C": [2.274, 2.28, 2.283, 2.287, 2.329]}, "Hirshfeld_charge_e": 0.43, "Hirshfeld_spin": 0.09}, {"part": "Br", "count": 2, "distances_Å": {"Mo–Br": 2.352}, "Hirshfeld_charge_e": -0.03, "Hirshfeld_spin": 0.1}], "angles_degrees": {"Br–Mo–Br": [117], "Br–Mo–Cp": [120, 123]}, "zero_point_energy_eV": 2.395, "atoms_Å": "Mo 0.000 0.000 0.000; C -0.184 -1.561 -1.644; C 1.011 -0.805 -1.879; C 0.636 0.532 -2.177; C -0.777 0.627 -2.057; C -1.288 -0.676 -1.760; H -0.230 -2.622 -1.393; H 2.032 -1.192 -1.841; H 1.317 1.358 -2.382; H -1.371 1.535 -2.178; H -2.338 -0.932 -1.609; Br 1.445 1.677 0.794; Br -1.252 -1.161 1.612"}}, {"species": "MoCpBr2⁻", "spin": "triplet", "⟨S²⟩_in_ωB97M-V": 2.01, "spins_relaxed": ["singlet", "triplet", "quintet"], "electronic_energies_of_other_low_spins_over_this_one_eV": {"quintet": {"ωB97M-V": 0.24, "PBE0-D3(BJ)": 0.18, "r²SCAN-D4": 0.24, "B2GP-PLYP-D3(BJ)": 0.32}, "singlet": {"ωB97M-V": 0.31, "PBE0-D3(BJ)": 0.32, "r²SCAN-D4": 0.36, "B2GP-PLYP-D3(BJ)": 0.33, "note": "This is a mixture of spins (⟨S²⟩ is 0.74 in ωB97M-V), so the pure singlet's gap may differ much."}}, "starts_relaxed": {"by the learned potential": 66, "by DFT": 6}, "in_ωB97X-D3(BJ)": {"parts": [{"part": "Mo", "count": 1, "Hirshfeld_charge_e": 0.27, "Hirshfeld_spin": 1.59}, {"part": "Cp", "count": 1, "distances_Å": {"Mo–C": [2.19, 2.222, 2.251, 2.275, 2.298]}, "Hirshfeld_charge_e": -0.41, "Hirshfeld_spin": 0.2}, {"part": "Br", "count": 2, "distances_Å": {"Mo–Br": 2.539}, "Hirshfeld_charge_e": -0.43, "Hirshfeld_spin": 0.1}], "angles_degrees": {"Br–Mo–Br": [99], "Br–Mo–Cp": [130, 131]}, "zero_point_energy_eV": 2.31, "atoms_Å": "Mo 0.000 0.000 0.000; C 1.427 -1.646 0.434; C 2.022 -0.693 -0.476; C 1.258 -0.774 -1.698; C 0.204 -1.710 -1.520; C 0.298 -2.247 -0.204; H 1.747 -1.830 1.460; H 2.954 -0.148 -0.331; H 1.412 -0.159 -2.585; H -0.579 -1.938 -2.244; H -0.377 -2.982 0.234; Br -0.607 0.601 2.391; Br -1.157 1.917 -1.213"}}], "notes_on_the_results": {"doubts": ["CCSD(T) is unsure, since its triples move it by 0.61 eV for e⁻ + MoCpBr2 → MoBr2⁻ + Cp⁺ + e⁻."]}, "run_times": ["search over shapes, conformers and spins, with the learned potential OrbMol-v2, 2 runs (12 to 13 atoms): 59 to 73 s each on 4 vCPUs (AMD EPYC).", "ωB97X-D3(BJ) relaxations of a neutral species, with its vibrations, and its single points in four functionals and with spin–orbit coupling, and its ions at that structure, its Hartree–Fock orbitals and its dipole in small fields, in PySCF, 2 runs (12 to 13 atoms): 2,301 to 2,946 s each on 8 vCPUs (AMD EPYC).", "CCSD(T) in a quadruple-zeta basis, in PySCF, 6 runs (13 atoms): 6,483 to 14,159 s each on 32 vCPUs (AMD EPYC, Intel Xeon).", "search over the ions' shapes, conformers and spins, with the learned potential OrbMol-v2, 4 runs (3 to 13 atoms): 26 to 121 s each on 4 vCPUs (AMD EPYC).", "ωB97X-D3(BJ) relaxations of a cation, with its vibrations, and its single points in four functionals and with spin–orbit coupling, in PySCF, 2 runs (12 to 13 atoms): 2,322 to 4,266 s each on 8 vCPUs (AMD EPYC).", "ωB97X-D3(BJ) relaxations of an anion, with its vibrations, and its single points in four functionals and with spin–orbit coupling, in PySCF, 2 runs (12 to 13 atoms): 3,460 to 4,606 s each on 8 vCPUs (AMD EPYC).", "ωB97X-D3(BJ) relaxations of a neutral species, with its vibrations, and its single points in four functionals and with spin–orbit coupling, and its ions at that structure, its Hartree–Fock orbitals and its dipole in small fields, in PySCF, 3 runs (1 to 10 atoms): 18 to 620 s each on 4 vCPUs (AMD EPYC).", "CCSD(T) in a quadruple-zeta basis, in PySCF, 9 runs (3 to 10 atoms): 145 to 487 s each on 8 vCPUs (AMD EPYC, Intel Xeon).", "ωB97X-D3(BJ) relaxations of a cation, with its vibrations, and its single points in four functionals and with spin–orbit coupling, in PySCF, 3 runs (1 to 10 atoms): 17 to 874 s each on 4 vCPUs (AMD EPYC, Intel Xeon).", "ωB97X-D3(BJ) relaxations of an anion, with its vibrations, and its single points in four functionals and with spin–orbit coupling, in PySCF, 3 runs (1 to 10 atoms): 22 to 630 s each on 4 vCPUs (AMD EPYC).", "CCSD(T) in a quadruple-zeta basis, in PySCF, 6 runs (12 atoms): 3,780 to 7,486 s each on 16 vCPUs (AMD EPYC, Intel Xeon).", "CCSD(T) in a quadruple-zeta basis, in PySCF, 3 runs (1 atoms): 13 to 16 s each on 4 vCPUs (AMD EPYC)."]}